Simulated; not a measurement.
{"material": "amorphous Hf₂Si₂O₅N₂", "defect": "B in place of Si", "method": "These results are calculated by density functional theory, in the hybrid HSE06 unless a key names another functional. The film is modelled by 6 periodic cells, with no surface, which were chosen from 12 for a low energy, a wide gap and few dangling bonds. First the learned potential PET-MAD-S 1.6 quenched them from the melt at about 70 K/ps, with springs to keep hot anions from pairing. r²SCAN then aged each by keeping whichever of over 100 local disturbances lowered it, and r²SCAN+rVV10 relaxed it to zero stress. Plain r²SCAN then relaxed its atoms once more. Each site is a random Si atom of a cell. The film only relaxes about the defect, and isn't melted or annealed with it, so an impurity that was there during growth may be bonded otherwise. Our plane-wave PAW DFT code relaxed each charge at fixed volume and spin, first in r²SCAN (500 eV) from distorted starts and from the neighbouring charges' structures, and then in HSE06 (450 eV) from the best of those, at Γ. Spin–orbit coupling and zero-point motion are left out. Charged cells have Kumagai and Oba's correction, and vertical levels that of Gake et al., both in our own code, with the film's dielectric constants from perturbation theory in r²SCAN, at Γ in one to three of its cells.", "known_error": "In our tests, mostly on vacancies, H and main-group guests in oxides and nitrides, a site's thermodynamic level in HSE06 moved by 0.05 eV in VASP at the same structures (root mean square), by 0.2 in a cell four times as large, and by 0.2 with 60% more starts, which moved a mean of six sites by 0.1. Most hardly moved, and a few by 1 eV or more. Those starts moved HSE06's vertical levels by 0.4 eV, and formation energies in both HSE06 and r²SCAN by 0.2, apart from two sites in Si₃N₄. Where we compared them, HSE06's gaps of such cells lay from about 1.5 eV under measured ones (SiO₂ and AlN) to about 1 over (Nb₂O₅), so whether a level near an edge is in a real film's gap isn't settled.", "check_against_measurements": "We found no measured level of an identified defect in an amorphous nitride. In HSE06, eleven vertical levels in amorphous oxides were 0.9 eV from measured absorption, photoemission and detrapping energies (root mean square), which misses our bar of 0.6, though an absorption also has the attraction that these leave out. The error in a change was 1.2 eV, against 2.1 for predicting none. HSE06's thermodynamic levels in two silicate glasses failed against redox potentials in melts: under 80% of pairs were in order, and changes were worse than predicting none. A melt compensates each charge and these cells don't, and the errors follow the defect's charge, by about 1 eV for each unit.", "definitions": "A level is the Fermi level at which two relaxed charges are equal in energy, whatever barrier lies between them. A vertical level keeps the atoms of its first charge, and has no attraction between electron and hole. Each method's edges are its own highest filled and lowest empty levels of the same cell with nothing added. They can be tail states, and they and the film's own traps can lie on the miscoordinated atoms that a fast quench leaves. U is the level at which a charge gains an electron less that at which it loses one. It is given only at sites where every carrier is on or beside the defect, and the spin on the B changes in both steps with no bond between anions made or broken, so its mean needn't be the difference of the mean levels. A carrier counts as spread if under about half of it lies in a sphere of 15 atoms' volume. So small a cell can't hold a shallow, hydrogen-like state. A state with no unpaired electron is spin-restricted. Each method has its own state of each charge, which is the lowest that it found, except that one with a spread carrier has to be 0.7 eV lower to count, and one with a carrier trapped elsewhere 0.5 eV. Charges that weren't tried can be lower, as the film itself can trap further carriers. A bond is any contact within 0.45 Å of the covalent radii's sum that no third atom bridges at over 80°. Formation energies have the Fermi level at the method's own valence edge, and exchange atoms with α-rhombohedral B and Si. They leave out what the glass itself gained, where undoing the defect shows a gain. If the B held all the change, its formal valence would be the charge plus 4. An atom's spin or share is that in its Voronoi cell.", "charges_tried": ["0", "−1"], "site": "1 of 6", "place_angstrom": [7.87, 4.06, 8.36], "bonds_of_the_Si_that_was_there_in_r2scan": "O at 1.67, N at 1.72, O at 1.74, N at 1.74 Å", "the_host_cells_atoms_by_number_of_bonds_in_r2scan": {"Hf": {"5": 2, "6": 12, "7": 4, "8": 2}, "N": {"3": 13, "4": 7}, "O": {"2": 14, "3": 32, "4": 4}, "Si": {"4": 19, "5": 1}}, "structure_before_relaxing_made_from_the_r2scan_host": {"lattice_angstrom": [[10.863, -0.011, -0.057], [-0.015, 11.334, -0.1], [-0.055, -0.101, 10.907]], "positions_angstrom": {"Hf1": [5.56, 5.99, 1.09], "Hf2": [10.49, 3.2, 0.88], "Hf3": [9.52, 10.22, 4.13], "Hf4": [1.74, 9.05, 3.22], "Hf5": [0.62, 1.36, 3.34], "Hf6": [0.44, 8.53, 8.6], "Hf7": [5.23, 2.88, 7.37], "Hf8": [8.93, 10.75, 7.78], "Hf9": [5.59, 2.89, 0.11], "Hf10": [8.07, 7.49, 9.51], "Hf11": [2.62, 6.98, -0.05], "Hf12": [9.38, 11.02, 0.49], "Hf13": [0.85, 6.94, 5.87], "Hf14": [4.26, 0.03, 8.98], "Hf15": [10.67, 5.39, 9.51], "Hf16": [6.47, 11.1, 5.69], "Hf17": [3.27, 2.99, 2.27], "Hf18": [4.59, 8.29, 8.82], "Hf19": [2.56, 3.46, 9.36], "Hf20": [7.2, 9.18, 2.26], "N21": [7.0, 2.75, 9.11], "N22": [5.1, 4.14, 2.03], "N23": [2.23, 5.58, 9.17], "N24": [4.67, 9.85, 10.13], "N25": [9.68, 6.85, 2.06], "N26": [2.04, 5.26, 6.29], "N27": [10.22, 7.36, 10.27], "N28": [6.91, 11.38, 7.78], "N29": [9.02, 3.53, 5.25], "N30": [5.99, 0.71, 10.44], "N31": [1.25, 2.93, 7.61], "N32": [9.37, 4.76, 0.18], "N33": [6.93, 4.03, 6.92], "N34": [4.03, 9.88, 7.51], "N35": [10.29, 5.86, 4.64], "N36": [5.71, 10.43, 1.79], "N37": [9.92, 0.91, 4.51], "N38": [3.99, 7.01, 7.16], "N39": [10.77, 8.49, 4.27], "N40": [1.44, 8.73, 6.78], "O41": [5.97, 8.06, 5.44], "O42": [4.52, 6.98, 10.51], "O43": [7.49, 5.12, 2.25], "O44": [2.63, 1.54, 3.88], "O45": [8.59, 0.45, 9.8], "O46": [7.48, 9.78, 0.13], "O47": [3.98, 4.35, 7.9], "O48": [4.36, 6.35, 4.48], "O49": [6.58, 3.48, 4.19], "O50": [6.21, 7.43, 2.85], "O51": [7.31, 10.29, 3.91], "O52": [8.21, 5.63, 8.79], "O53": [10.8, 1.52, 9.41], "O54": [7.52, 6.92, 0.5], "O55": [7.28, 5.79, 4.95], "O56": [7.12, 2.6, 1.53], "O57": [4.32, 2.18, 9.01], "O58": [5.87, 4.69, 10.51], "O59": [2.36, 0.46, 9.53], "O60": [0.76, 3.68, 10.27], "O61": [2.21, 8.35, 9.6], "O62": [2.5, 11.21, 5.72], "O63": [3.27, 2.7, 5.91], "O64": [0.99, 5.91, 0.66], "O65": [4.84, 1.06, 6.47], "O66": [6.5, 8.06, 8.6], "O67": [8.31, 7.91, 4.08], "O68": [3.19, 10.23, 2.58], "O69": [10.83, 6.69, 7.71], "O70": [9.93, 1.3, 1.49], "O71": [3.46, 3.32, 0.24], "O72": [1.38, 2.49, 1.76], "O73": [0.21, 10.65, 8.16], "O74": [9.12, 9.87, 2.11], "O75": [4.37, 1.33, 1.89], "O76": [9.16, 8.94, 8.51], "O77": [7.44, 1.4, 5.53], "O78": [3.6, 6.52, 1.88], "O79": [3.47, 8.83, 5.09], "O80": [0.75, 3.29, 4.92], "O81": [4.76, 11.59, 4.2], "O82": [8.56, 10.22, 5.97], "O83": [10.22, 3.71, 2.81], "O84": [2.68, 4.52, 3.42], "O85": [9.56, 3.7, 8.35], "O86": [0.22, 10.55, 10.66], "O87": [1.2, 8.28, 1.44], "O88": [1.98, 7.05, 3.89], "O89": [0.59, 10.74, 3.11], "O90": [9.6, 1.49, 7.09], "Si91": [9.81, 7.2, 3.74], "Si92": [3.15, 6.04, 3.4], "Si93": [1.84, 3.57, 6.14], "Si94": [4.4, 7.53, 5.61], "Si95": [0.8, 0.15, 9.53], "Si96": [2.78, 9.71, 6.39], "Si97": [9.0, 1.84, 5.51], "Si98": [4.45, 11.24, 2.57], "Si99": [10.89, 7.21, 0.93], "Si100": [6.84, 7.2, 4.36], "Si101": [6.62, 3.7, 2.58], "Si102": [10.59, 2.44, 8.05], "Si103": [8.58, 5.79, 1.21], "Si104": [3.05, 5.69, 7.61], "Si105": [5.96, 10.59, 0.13], "Si106": [7.14, 1.05, 9.25], "Si107": [10.3, 4.21, 4.35], "Si108": [3.53, 1.07, 5.26], "Si109": [7.45, 4.24, 5.35], "B110": [7.87, 4.06, 8.36]}}, "gap_in_hse06_ev": 4.63, "gap_in_r2scan_ev": 3.72, "levels": [{"charges": "0/−1", "above_valence_edge_in_hse06_ev": 0.77, "below_conduction_edge_in_hse06_ev": 3.87, "above_valence_edge_in_r2scan_ev": 0.33, "notes_on_hse06": ["Here the spin changes on the atoms beside the B, and hardly on the B itself."]}], "vertical_levels": [{"from_charge": "0", "to_charge": "−1", "above_valence_edge_in_hse06_ev": 1.99, "below_conduction_edge_in_hse06_ev": 2.64}], "states_in_hse06": [{"charge": "0", "unpaired_electrons": 1, "carriers": "on or beside the defect", "lowest_of_the_charges_tried_at_fermi_levels": "below 0.77 eV", "formation_energy_in_r2scan_ev": 3.25, "bonds_of_the_added_B": "O at 1.37, N at 1.45, N at 1.50 Å", "atoms_with_most_spin": [{"atom": "N21", "spin": 0.61, "from_the_added_atom_angstrom": 1.5, "bonds": "B at 1.50, Si at 1.77, Hf at 2.42 Å"}, {"atom": "N33", "spin": 0.26, "from_the_added_atom_angstrom": 1.5, "bonds": "B at 1.45, Si at 1.69, Hf at 2.08 Å"}], "other_minima": [{"uncorrected_energy_over_this_in_hse06_ev": 0.09, "unpaired_electrons": 1, "carriers": "some trapped elsewhere in the film"}, {"uncorrected_energy_over_this_in_hse06_ev": 0.29, "unpaired_electrons": 1}], "unpaired_electrons_tried_in_either_method": [1], "starts": {"HSE06": 4, "r²SCAN": 8}, "largest_force_ev_per_angstrom": 0.015, "relaxed_positions_of_atoms_that_moved_over_0.15_angstrom": {"Hf9": [5.44, 2.8, 0.28], "Hf10": [8.11, 7.21, 9.3], "Hf15": [10.79, 5.28, 9.47], "N21": [7.04, 2.83, 8.76], "N31": [1.46, 2.78, 7.62], "N33": [6.78, 4.02, 6.86], "O46": [7.52, 9.93, 0.2], "O52": [7.89, 5.36, 8.63], "O54": [7.5, 6.82, 0.34], "O58": [5.8, 4.5, 10.54], "O85": [9.98, 3.85, 8.29], "B110": [7.38, 4.17, 8.18]}}, {"charge": "−1", "unpaired_electrons": 0, "lowest_of_the_charges_tried_at_fermi_levels": "above 0.77 eV", "formation_energy_in_r2scan_ev": 3.57, "correction_included_in_hse06_ev": 0.24, "bonds_of_the_added_B": "O at 1.39, N at 1.46, N at 1.51 Å", "unpaired_electrons_tried_in_either_method": [0], "starts": {"HSE06": 1, "r²SCAN": 7}, "largest_force_ev_per_angstrom": 0.029, "relaxed_positions_of_atoms_that_moved_over_0.15_angstrom": {"Hf10": [8.11, 7.15, 9.29], "Hf15": [10.8, 5.28, 9.47], "N21": [6.89, 2.85, 8.95], "N31": [1.44, 2.77, 7.61], "N33": [6.77, 4.01, 6.85], "O46": [7.51, 9.96, 0.21], "O52": [7.85, 5.3, 8.64], "O54": [7.52, 6.87, 0.35], "O59": [2.38, 0.31, 9.55], "O60": [0.88, 3.64, 10.37], "O85": [9.98, 3.84, 8.32], "B110": [7.31, 4.09, 8.21]}}]}